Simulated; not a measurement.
{"fragment": "(CH3)3CNH2", "formula": "C4H11N", "covered_by": "(Cp)*, 3 in the cell, or 1.9 a nm²", "abbreviations": {"Cp": "cyclopentadienyl, C5H5"}, "face": "Ir(111)", "about": "Part of a network of reactions for the thermal atomic layer deposition of Ir on itself. The slab was cut from the crystal at rev-vdW-DF2's lattice (a = 3.859 Å), and is 11.1 Å thick, with its lowest 67% of atoms held. In rev-vdW-DF2's tests of this slab with Cl, CO and an adatom, a finer k-mesh than the energies' moved an energy of adsorption by up to 0.02 eV (1.0%), a wider cell (where the site was the same) by 0.05 eV (2.3%), and more held layers by 0.06 eV (2.9%), where the percentages are of those energies' mean size.", "method": "Plane-wave PAW DFT in our DFT code. rev-vdW-DF2 made the structures and vibrations, from starts that learned potentials proposed, and r²SCAN+rVV10, optB88-vdW and RPBE are single points on those structures. optB88-vdW is close kin to rev-vdW-DF2, so their agreement shows little. RPBE has no dispersion, so it binds large fragments too weakly, to the slab and to each other. A star marks what is adsorbed. Energies are electronic, with no zero-point energy unless they say so. PET-MAD ran with D3 dispersion. The slab is Ir150, with its lowest 100 atoms held, in a cell of 1.61 nm² by 30 Å, with a dipole correction. Its k-mesh is 2×2 shifted for structures and 3×3 shifted for energies, which are extrapolated from a Gaussian smearing of 0.2 eV. Each energy had a search for lower electronic states. rev-vdW-DF2's also tested for a magnet, and the other methods have spin only where it found one. In a bond or a structure the slab's atoms are marked (s) and the layer's (l), and z is from the slab's highest atom under the layer alone. Atoms count as bonded within 1.22 times the sum of their covalent radii plus 0.1 Å, and hollows of different stacking aren't told apart. Wavenumbers are with the slab held still, so by the reduced mass the stretch of a bond to one of its atoms is too low, by up to about half where that atom is much the lighter. The layer is held still too, so the stretch of a heavy atom's bond to one of its light atoms can be several times too low. The layer's copies are spectators, and whatever the equation names is added to them. Every structure has that same count, which stay whole on the slab but are arranged anew, and its energy is taken against the layer alone, as its own search arranged it, which needn't be the lowest way. What is added can squeeze the spectators into the rest of a small cell, which can cost more than on a wide face at this coverage. Only a metal atom that is added, bare or in a complex, may bond to spectators, and not if one of its ligands is their like. Any other bond to one counts as another species, and so as another step. Whether such a layer would form, or last at a process's temperature, isn't tested here.", "the_layer_alone_in_rev-vdW-DF2": {"copies_by_their_bonds": {"C to 1 Ir (×5)": 3}}, "known_errors": ["Against 9 binding energies of H, O and small molecules on Ru, Rh and Ir, derived from measurements, the mean absolute error was 0.33 eV (29% of the mean size) in rev-vdW-DF2, 0.49 (43%) in r²SCAN+rVV10, 0.33 (29%) in optB88-vdW and 0.29 (25%) in RPBE. In rev-vdW-DF2, all of them were too strong. RPBE's error is mostly that of NH₃ and two alkanes, which it binds too weakly or not at all. In rev-vdW-DF2, 7 differences between them of over 0.2 eV (0.61 on average) were 25% off, and 100% had the right sign. So rev-vdW-DF2 missed our pass mark (0.2 eV and 25%, with differences under 50% off and 85% right in sign). Trends between faces are barely tested. No measured case had a halogen, a precursor or a large ligand, or was on Mo or a compound.", "That check is of clean faces. Among spectators only two values were checked, water's binding among O on Ru and CO's barrier to burning among O on Rh (with 0.44 of a layer, against the measured 0.5), and the mean absolute error was 0.18 eV (20% of the mean size) in rev-vdW-DF2, 0.33 (37%) in r²SCAN+rVV10, 0.18 (21%) in optB88-vdW and 0.27 (30%) in RPBE. These are too few for a pass.", "A lower arrangement may exist. A fragment that is no step's reactant has seldom had such a start.", "Of 161 random states and tops on covered faces, a search twice as long from another seed found one lower by over 0.1 eV for 29 (18%), by 1.12 eV at most, and only a higher one for 25. It found one for 1 of the 2 that had none.", "In 14 random cases with no spin in the narrower cells, VASP's r²SCAN+rVV10 gave the saddles' heights over their two ends within 0.008 eV of this program's on average (1.0% of their mean size), and 0.04 eV at worst."], "search": "The learned potential PET-MAD relaxed 73 starts, and then 32 changes to the lowest. Another learned potential relaxed the lowest again. DFT relaxed 4 of the proposed structures.", "reaction": "(CH3)3CNH2(g) → (CH3)3CNH2*", "its_energy_eV": {"covered": {"rev-vdW-DF2": -1.33, "r²SCAN+rVV10": -1.56, "optB88-vdW": -1.42, "RPBE": 0.02, "range": "1.58 eV, 146% of their mean size (0.23 eV without RPBE)", "signs": "too near zero to tell"}, "clean": {"rev-vdW-DF2": -1.57, "r²SCAN+rVV10": -1.83, "optB88-vdW": -1.62, "RPBE": -0.43}}, "rise_from_the_clean_face_eV": {"rev-vdW-DF2": 0.25, "r²SCAN+rVV10": 0.27, "optB88-vdW": 0.2, "RPBE": 0.45, "range": "0.25 eV, 85% of their mean size (0.07 eV without RPBE)", "signs": "agree"}, "in_rev-vdW-DF2": {"bonded": "N to 1 Ir", "bonded_on_the_clean_face": "N to 1 Ir", "bonds_to_the_slab_Å": {"N14–Ir(s)": [2.19]}, "own_bonds_Å": {"C1–C5": 1.52, "C5–C6": 1.54, "C5–C10": 1.52, "C5–N14": 1.51}, "bader_charge_e": 0.16, "bader_charges_e": {"C1": 0.01, "C5": 0.31, "C6": 0.02, "C10": 0.01, "N14": -0.93}, "work_function_eV": {"the_layer_alone": 4.04, "with_it": 3.59}, "wavenumbers_cm-1": "50 65 68 114 147 204 235 282 285 326 360 400 437 548 643 735 859 907 917 928 993 1004 1095 1105 1174 1234 1295 1343 1345 1373 1403 1411 1412 1429 1446 1452 1541 2858 2862 2933 2958 2960 2995 2999 3000 3013 3251 3314", "to_the_nearest_spectators_Å": ["H2–H(l) 2.51", "H11–H(l) 2.54", "H13–H(l) 3.35"], "structure_Å": "C1 0.00 0.00 3.20; H2 0.00 -0.61 2.27; H3 0.03 -0.67 4.07; H4 0.92 0.60 3.19; C5 -1.24 0.88 3.26; C6 -1.23 1.72 4.54; H7 -2.12 2.38 4.59; H8 -0.33 2.35 4.59; H9 -1.24 1.07 5.43; C10 -2.52 0.04 3.20; H11 -2.53 -0.58 2.28; H12 -2.57 -0.63 4.07; H13 -3.42 0.67 3.18; N14 -1.23 1.85 2.11; H15 -0.40 2.46 2.20; H16 -2.04 2.48 2.20; Ir(s) -1.23 1.54 -0.06; H(l) 0.05 -3.11 2.41; H(l) -2.51 -3.11 2.41; H(l) -5.92 2.77 2.41"}, "notes": ["Some of the clean face's values are from a cell of another width."], "run_times": ["a search for a fragment's layers with the learned potential PET-MAD (230 atoms): 4,885 s on 16 vCPUs (AMD EPYC).", "anneals by molecular dynamics, and relaxations with a learned potential, and not DFT (180 atoms): 146 s on one shared H100.", "relaxations with a learned potential, and not DFT, 2 runs (180 to 196 atoms): 1 to 2 s each on one shared H100.", "rev-vdW-DF2 relaxation of a slab in our DFT code, 8 runs (180 to 196 atoms): 257 to 734 s each on 16 vCPUs (AMD EPYC, Intel Xeon).", "a run of our DFT code that needed more memory, 2 runs (180 to 196 atoms): 338 to 347 s each on 16 vCPUs (AMD EPYC, Intel Xeon).", "rev-vdW-DF2 single point on a slab in our DFT code, with a search for lower electronic states, 2 runs (180 to 196 atoms): 770 to 884 s each on 32 vCPUs (AMD EPYC).", "a search for a fragment's poses with the learned potential PET-MAD (166 atoms): 1,036 s on 16 vCPUs (AMD EPYC).", "a search for a fragment's poses among spectators with the learned potential PET-MAD (196 atoms): 657 s on 16 vCPUs (AMD EPYC).", "r²SCAN+rVV10 single point on a slab in our DFT code, with a search for lower electronic states, 2 runs (180 to 196 atoms): 693 to 746 s each on 16 vCPUs (AMD EPYC).", "optB88-vdW single point on a slab in our DFT code, with a search for lower electronic states, 2 runs (180 to 196 atoms): 325 to 331 s each on 16 vCPUs (AMD EPYC, Intel Xeon).", "RPBE single point on a slab in our DFT code, with a search for lower electronic states, 2 runs (180 to 196 atoms): 172 to 235 s each on 16 vCPUs (AMD EPYC).", "rev-vdW-DF2 single point on a slab in our DFT code, with a search for lower electronic states (180 atoms): 118 s on 16 vCPUs (AMD EPYC).", "rev-vdW-DF2 force constants of an adsorbate by finite differences in our DFT code, 3 runs (196 atoms): 1,880 to 4,509 s each on 16 vCPUs (AMD EPYC, Intel Xeon)."]}